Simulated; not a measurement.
{"material": "amorphous Ge₂₅Sb₁₈S₅₇", "nominal_atomic_percent": {"Ge": 25.0, "S": 57.0, "Sb": 18.0}, "how_its_cells_were_made": "A learned potential (a NEP) cooled 6 melts of about 100 atoms (starting temperature 1200 K) at 0.7 K/ps, under 0.3 GPa, and another, PET-MAD, annealed them. VASP, in r²SCAN+rVV10 without spin, then relaxed each glass's atoms and volume at 0 K. The melts were cooled under a load, which was chosen to bring six trial glasses near their measured densities. So fast a quench leaves more disorder than a real glass has, and the composition may really crystallise or unmix.", "cell": "Number 5 of 6. One cell's values scatter about the glass's.", "atoms_in_the_cell": {"Ge": 25, "S": 57, "Sb": 18}, "structure": {"method": "A learned potential's quench, last relaxed in r²SCAN+rVV10 by our DFT code.", "cubic_cell_side_angstrom": 14.006, "positions_angstrom": {"Ge": [[2.05, 2.49, 9.45], [4.96, 10.54, 6.45], [6.5, 9.13, 8.62], [3.6, 5.54, 9.0], [7.03, 10.31, 0.87], [0.34, 9.44, 7.88], [4.85, 13.5, 4.74], [2.99, 0.48, 2.02], [11.04, 0.87, 2.6], [9.69, 2.75, 8.64], [9.75, 13.46, 10.55], [12.16, 9.92, 6.97], [0.1, 8.42, 4.5], [1.0, 11.34, 9.26], [7.76, 13.46, 2.54], [11.19, 3.83, 4.87], [12.8, 13.05, 8.01], [7.26, 1.96, 4.62], [13.3, 2.41, 8.5], [9.6, 7.7, 1.56], [11.47, 5.61, 13.92], [13.59, 7.38, 1.13], [2.92, 10.86, 10.76], [2.57, 7.18, 2.55], [4.93, 9.08, 4.42]], "S": [[8.71, 4.08, 10.4], [1.7, 7.21, 0.51], [8.81, 9.38, 13.91], [6.75, 4.28, 3.96], [6.88, 12.58, 4.44], [11.96, 4.09, 9.11], [10.33, 7.55, 10.94], [12.0, 11.96, 6.13], [9.87, 13.08, 3.32], [13.35, 11.12, 13.24], [12.69, 5.48, 1.84], [12.91, 0.71, 3.82], [4.89, 6.74, 10.35], [4.25, 5.81, 2.27], [3.71, 1.05, 9.43], [9.31, 13.06, 8.39], [1.1, 6.43, 4.1], [5.01, 7.19, 5.65], [9.31, 5.75, 0.18], [1.17, 2.98, 7.44], [6.98, 1.63, 8.15], [4.29, 0.77, 0.26], [10.24, 5.78, 3.92], [13.53, 9.22, 2.46], [11.95, 3.91, 12.6], [3.47, 12.64, 3.24], [4.87, 1.65, 4.95], [12.37, 7.61, 13.31], [7.31, 9.97, 10.61], [2.22, 2.41, 2.9], [1.38, 9.66, 5.84], [12.05, 8.28, 5.39], [0.22, 1.7, 10.42], [10.22, 2.87, 2.88], [7.16, 1.49, 2.26], [1.98, 9.19, 11.93], [9.31, 3.99, 6.51], [12.05, 1.07, 7.28], [1.06, 13.06, 7.81], [1.06, 13.65, 1.05], [4.77, 4.11, 7.77], [7.27, 12.52, 0.58], [7.73, 13.88, 11.37], [10.78, 11.67, 11.34], [7.51, 7.27, 2.61], [4.29, 9.49, 8.33], [10.27, 9.6, 8.07], [2.26, 6.59, 7.61], [11.44, 0.36, 0.45], [5.14, 9.76, 13.68], [4.25, 12.62, 6.71], [2.67, 12.56, 12.33], [7.19, 10.43, 6.92], [1.58, 3.25, 13.38], [11.04, 1.26, 10.89], [2.56, 4.35, 10.57], [3.2, 9.27, 2.99]], "Sb": [[13.05, 12.58, 10.82], [0.38, 2.53, 1.32], [1.75, 10.83, 13.83], [6.97, 13.35, 9.03], [0.39, 7.08, 9.12], [5.34, 11.36, 11.86], [7.37, 9.56, 3.41], [4.01, 3.04, 13.59], [8.25, 5.93, 5.22], [11.7, 11.96, 1.02], [6.99, 6.57, 8.97], [4.43, 5.03, 4.57], [7.96, 7.61, 11.58], [10.08, 7.21, 8.53], [12.43, 5.89, 7.36], [9.7, 2.87, 12.3], [5.48, 2.76, 9.75], [13.85, 12.63, 2.99]]}}, "density": {"method": "The volume that VASP's r²SCAN+rVV10 gave after the learned potential's quench.", "known_error": "It was about 4% under the measured density in 32 chalcogenide glasses and films.", "g_per_cm3": 3.53}, "thermal_conductivity": {"method": "Calculated by the harmonic theory of Allen and Feldman, in r²SCAN+rVV10 without spin, by our plane-wave PAW DFT code. That relaxed the cell's atoms again at its volume, to 0.003 eV/Å, and found its force constants by perturbation theory, at 300 eV and Γ. They were interpolated to 4×4×4 wavevectors. The long-ranged forces of the Born charges are left out in this cell, where the filled and empty levels at that k-point, which may be a defect's, lie within 0.5 eV, and the levels there are smeared by 0.05 eV. A mode's diffusivity sums its couplings to the others by the heat flux, and we gave that sum's delta function a Gaussian's standard deviation of 0.53 meV, which is four spacings of the lower half of the modes. The modes have Bose–Einstein statistics, and the structure is frozen at every temperature. Anharmonicity, the long free paths of sound waves, any electrons' heat and a film's interfaces are left out.", "known_error": "It usually reads low, and it failed its check on changes. For about 35 chalcogenide glasses and films at room temperature, it gave a median of about 0.75 of the measured value, and 0.6 to 1.15 for eight in ten. Most bulk selenides read about 0.7, as did Ge₂Sb₂Te₅, the best-measured film, while one laboratory's films and two Te-rich glasses mostly read high. It followed the changes among bulk Ge–Ga–Se glasses, but among like tellurides it did worse than assuming none. Other temperatures are unchecked, and many such glasses soften or crystallise below 600 K.", "at_300_k_w_per_m_k": 0.183, "along_x_y_and_z_at_300_k_w_per_m_k": [0.21, 0.185, 0.156], "by_temperature_w_per_m_k": {"100 K": 0.156, "150 K": 0.171, "200 K": 0.178, "250 K": 0.181, "300 K": 0.183, "400 K": 0.186, "500 K": 0.187, "600 K": 0.188}}, "run_times": ["r²SCAN+rVV10 relaxation, perturbation theory and Allen–Feldman sums in our DFT code (100 atoms): 644 s on 16 vCPUs (AMD EPYC)."]}